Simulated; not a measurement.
{"formula": "La5Si2BO13", "space_group": "Pm", "property": "band gap", "method": {"name": "HSE06, without phonons or spin–orbit coupling, but for the values that name the coupling", "program": "dft"}, "notes": ["Coordinates of k are in the reciprocal axes of the conventional cell."], "structure": {"cell": {"a": 9.532, "b": 7.235, "c": 9.552, "beta": 119.79}, "sites": [["La", "1a", 0, 0, 0], ["La", "1a", 0.2045, 0, 0.7482], ["La", "1a", 0.4925, 0, 0.242], ["La", "1b", 0.2357, 0.5, 0.2309], ["La", "1b", 0.4816, 0.5, 0.9836], ["La", "1b", 0.987, 0.5, 0.7752], ["La", "2c", 0.5872, 0.2482, 0.6713], ["La", "2c", 0.9033, 0.2518, 0.3283], ["Si", "1a", 0.2735, 0, 0.4053], ["Si", "1a", 0.6016, 0, 0.9648], ["Si", "1b", 0.2077, 0.5, 0.5978], ["Si", "1b", 0.6444, 0.5, 0.3704], ["B", "1a", 0.8347, 0, 0.6261], ["B", "1b", 0.8706, 0.5, 0.0316], ["O", "1a", 0.0781, 0, 0.3267], ["O", "1a", 0.2437, 0, 0.005], ["O", "1a", 0.3679, 0, 0.6011], ["O", "1a", 0.6533, 0, 0.5385], ["O", "1a", 0.7064, 0, 0.8729], ["O", "1a", 0.7216, 0, 0.1587], ["O", "1a", 0.8981, 0, 0.5121], ["O", "1b", 0.1116, 0.5, 0.4014], ["O", "1b", 0.2424, 0.5, 0.9933], ["O", "1b", 0.4021, 0.5, 0.6736], ["O", "1b", 0.5701, 0.5, 0.4895], ["O", "1b", 0.7567, 0.5, 0.8525], ["O", "1b", 0.7804, 0.5, 0.123], ["O", "1b", 0.8406, 0.5, 0.4707], ["O", "2c", 0.1453, 0.318, 0.651], ["O", "2c", 0.3331, 0.1821, 0.348], ["O", "2c", 0.4879, 0.182, 0.906], ["O", "2c", 0.5901, 0.319, 0.2537], ["O", "2c", 0.8906, 0.1686, 0.7346], ["O", "2c", 0.9766, 0.3308, 0.0794]], "relaxed_in": "r²SCAN", "starting_structure": "a calculated one from the Materials Project"}, "values": {"band_gap_eV": 6.13, "gap_type": "direct", "valence_top_at": "zone-boundary point k = (0, 0, 0.5)", "conduction_bottom_at": "zone-boundary point k = (0, 0, 0.5)", "least_direct_gap_eV": 6.13, "band_gap_with_spin_orbit_eV": 6.13}, "ground_state": {"method": "r²SCAN", "program": "dft", "energy_above_hull_meV_per_atom": 5, "band_gap_eV": 4.88, "magnetic_order": "none"}, "notes_on_the_results": {"notes": ["Spin–orbit coupling doesn't change the gap in r²SCAN on this structure, and so is taken not to change HSE06's."], "on_the_method": {"known_error": "In our tests on 19 crystals other than halides to which it gave over 6 eV, HSE06 missed the measured gap, mostly an edge of absorption, by 0.65 eV on average, and was usually too narrow."}}, "run_times": {"this_property": ["HSE06 single point with band energies (42 atoms, 12 k-points, bands at 4 k-points): 39 s on 32 vCPUs (AMD EPYC).", "r²SCAN+SOC single point with band energies (42 atoms, 24 k-points, with a search for the band edges over many further k-points): 5.5 min on 16 vCPUs (AMD EPYC).", "Together these used 1.8 vCPU-hours.", "Of these, the runs added for a study of the band edges with spin–orbit coupling (methods run: r²SCAN+SOC) used 87 vCPU-minutes.", "A calculation may also rest on runs that weren't added for it."]}}